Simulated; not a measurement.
{"film": "amorphous In–Zn oxide (In:Zn = 1:2)", "defect": "one H in an oxygen vacancy", "method": "Plane-wave PAW DFT in VASP 6.6.1, with the potentials In_d, Ga_d_GW, Zn, O and H, at 450 eV, in a periodic amorphous cell of about 72 metal atoms, made self-consistent at the one k-point (¼, ¼, ¼). Each run begins with a rough one in PBEsol, which in a charged cell gives a BRMIX warning, as it starts from neutral atoms. Every run is a single point at a structure that r²SCAN relaxed in our DFT code, in a cell that a learned potential had quenched. A defect's structure is a minimum from a search about one site. It needn't be the lowest there, nor its charge the stable one. The cell has one defect for about 100 O, and a uniform background cancels any charge. Its O are matched to the perfect film's by the least movement, which also names any vacant site, and a distance from the defect is from the nearest of that site and its H. r²SCAN and LAK are meta-GGAs, and HSE06 is a screened hybrid. A shift is a core electron's binding energy, as XPS sees it, less its element's mean in the perfect cell. An initial-state shift has no hole, and is that of the depth of r²SCAN's 1s level, for the metals too. A shift with the hole comes from the cost in total energy of taking an electron from one atom's O 1s, In 3d, Ga 2p or Zn 2p shell and out of the cell, while the valence electrons relax, without spin, and the atoms and the other core electrons are held. That cost less the 1s level's depth is set against its mean over eight O, or two atoms of that metal, drawn at random from the perfect cell, and the difference is added to the initial-state shift. A defect's cell is aligned with the perfect one on the levels of the half of the atoms that lie furthest from the defect. The atoms described are any hydroxyl's O, the nearest metal to any H on metal and, where electrons are trapped, the nearby metal or pair of metals whose spheres gain most s electrons in r²SCAN. Beside an H, those must also match the metals that hold the electrons in our DFT code. If that leaves no O or no metal, the most changed one is added, which is that within 4 Å whose 1s level the defect moves most, up or down. In, Ga and Zn count as bonded to O within 2.65, 2.35 and 2.5 Å, and to H within 2.45, 2.2 and 2.25, and H to O within 1.3.", "film's_making": "The film is modelled by 7 cubic, periodic and stoichiometric cells of 156 atoms, with no surface and no hydrogen of their own. A learned potential cooled each from a melt, at 10 K/ps from 1,900 to 700 K, at no pressure. 1 more of this film's cells was dropped for beginning to crystallise. r²SCAN relaxed the cells to zero pressure, though a cube keeps a shear stress of about 1 GPa, and aged them: it put a vacancy (neutral, and +2) or a proton at each O, or a hydride beside each metal atom, relaxed, undid that and relaxed again, and kept any form that was over 0.04 eV lower with no O–O or metal–metal bond. A wider search can still find lower ones. A sputtered or ALD film isn't made so, and its structure may differ.", "known_errors": "An initial-state shift can have the wrong sign beside a defect: in our first 450 or so defects, r²SCAN's hole added 0.4 to 1.0 eV at a hydroxyl, and took 0.3 to 1.0 eV from a metal with trapped electrons, 0.2 ± 0.1 from a hydride's metal and 0.1 ± 0.2 from an O beside a vacancy. Beside a charged defect that was alone, with no free carriers, the shifts would be roughly 0.2 eV higher for each positive charge and lower for each negative one, which can be 100% of them, and that isn't added. The few drawn atoms leave the zero of the shifts with a hole unsure by about 0.04 eV, or 8% of a shift of 0.5 eV. In five defects' cells, a cutoff of 600 eV or four k-points moved r²SCAN's shifts by at most 0.01 eV, or 2% of their mean size. Between gases, such shifts were within about 5% of those of PySCF with all electrons, though each metal had only two or three gases. No larger cell was tried, and no second code has repeated a film.", "lab_check": "Against hydroxyls' measured O 1s shifts in eight crystalline hydroxides and oxyhydroxides, r²SCAN's were 14% (0.16 eV) off on average, mostly too small, which passes our bar of 25%. LAK's and HSE06's were 12% off. In amorphous InGaZnO₄, ZnGa₂O₄ and ZnAl₂O₄, seven separations of O 1s from a metal's line, less the same in that metal's own oxide, were 92% (0.23 eV) off in r²SCAN, which misses that bar, though the sources themselves scatter by 0.1 to 0.3 eV. The shifts of metal–metal bonds in GaSe and InSe had the right sign and were 33% too small, but are too few for a test. No shift at a vacancy or a hydride was checked.", "series": "XPS shifts: single H atoms in oxygen vacancies in amorphous In–Zn oxide (In:Zn = 1:2)", "cell": {"name": "cell 1, site 154", "atoms_with_no_defect": "In24 Zn48 O84", "side_Å": 12.46, "film's_density_g/cm³": 6.17}, "charge": "+1", "hydrogen_is": "H on metal", "metals_about_the_vacant_site_in_the_perfect_film": "In2Zn2", "atoms_within_4_Å_of_the_defect_or_described_below,_by_their_numbers_in_this_cell,_xyz_in_Å": "the vacant site: -0.18 -0.18 0.16; H 155: 0.00 0.00 0.00; Zn 66: 1.29 -1.25 -0.38; In 14: -1.13 0.89 -1.32; In 4: 1.15 1.14 1.43; O 114: 0.73 -2.42 1.02; O 92: -2.74 0.75 0.04; O 85: 2.68 -0.26 0.56; O 139: 1.49 2.41 -0.46; O 99: 0.39 0.76 -2.78; Zn 38: -1.15 -2.83 0.99; O 95: 0.45 0.08 3.14; O 84: -0.34 2.66 1.58; O 72: 1.53 -1.71 -2.22; O 115: -1.94 -0.71 -2.54; Zn 33: -0.08 -1.09 -3.28; Zn 45: -3.49 -0.77 1.02; Zn 24: -2.38 2.35 1.21; O 113: -2.86 -2.48 0.26; O 125: -1.37 2.96 -1.45; O 126: -1.37 -2.13 2.91; Zn 65: -1.77 -0.17 3.44; In 15: 0.75 -2.11 3.13; Zn 48: 1.84 2.12 -2.47; Zn 54: -2.67 -2.33 -1.72", "atoms": [{"line": "O 1s of atom 114", "is": "the most changed O within 4 Å", "neighbours_(and_how_many_O_each_metal_has)": "Zn at 1.91 Å (3 O), Zn at 1.92 Å (4 O), Zn at 2.05 Å (4 O), In at 2.13 Å (6 O)", "from_the_defect_Å": 2.56, "in_the_perfect_film": "Zn at 1.94 Å (4 O), Zn at 1.95 Å (4 O), Zn at 1.96 Å (4 O), In at 2.12 Å (6 O)", "moved_from_there_Å": 0.13, "initial-state_shift_in_r²SCAN_eV": 0.13, "of_which_the_change_from_the_perfect_film_eV": 0.31, "shift_with_the_hole_eV": {"r²SCAN": 0.32, "LAK": 0.31, "HSE06": 0.33}}, {"line": "Zn 2p of atom 66", "is": "the nearest metal to an H on metal", "neighbours": "O at 1.91, 1.91 and 1.95 Å; H at 1.83 Å; nearest metal In at 3.00 Å", "from_the_defect_Å": 1.83, "in_the_perfect_film": "O at 1.91, 1.94, 1.96 and 2.02 Å; nearest metal Zn at 2.80 Å", "moved_from_there_Å": 0.13, "initial-state_shift_in_r²SCAN_eV": 0.59, "of_which_the_change_from_the_perfect_film_eV": 0.64, "shift_with_the_hole_eV": {"r²SCAN": 0.38, "LAK": 0.33, "HSE06": 0.38}}], "other_atoms_within_4_Å": {"columns": "the atom (and its neighbours), its distance from the defect in Å, its initial-state shift in r²SCAN, and the change in that from the perfect film, in eV", "rows": ["In 14 (4 O and 1 H, was 5 O) 1.95 0.25 0.55", "In 4 (5 O and 1 H, was 6 O) 2.16 0.36 0.49", "O 92 (In2Zn2) 2.72 0.14 0.20", "O 85 (InZn3) 2.75 0.26 0.18", "O 139 (In3Zn) 2.87 0.05 0.14", "O 99 (InZn3) 2.91 -0.13 0.15", "Zn 38 (4 O) 2.94 0.12 -0.05", "O 95 (In2Zn2) 3.05 0.33 0.26", "O 84 (In3Zn) 3.12 0.17 0.22", "O 72 (InZn3) 3.19 0.61 0.07", "O 115 (InZn3) 3.27 0.18 0.09", "Zn 33 (4 O) 3.46 0.22 0.07", "Zn 45 (4 O) 3.48 -0.07 -0.04", "Zn 24 (4 O, was 5 O) 3.51 0.07 0.07", "O 113 (Zn4) 3.54 0.48 0.09", "O 125 (In2Zn) 3.57 -0.24 0.10", "O 126 (In2Zn2) 3.58 0.19 0.04", "Zn 65 (5 O) 3.65 0.04 0.08", "In 15 (6 O) 3.66 0.00 0.05", "Zn 48 (5 O) 3.74 -0.05 0.06", "Zn 54 (4 O) 3.80 0.08 0.04"]}, "initial-state_shifts_in_r²SCAN_of_the_cell's_83_O": {"mean_change_from_the_perfect_film_of_the_12_within_4_Å_eV": 0.15, "greatest_eV": {"here": 0.68, "at_the_same_sites_in_the_perfect_film": 0.64}, "number_over_+0.8_eV": {"here": 0, "at_the_same_sites_in_the_perfect_film": 0}}, "rough_addition_to_the_shifts_beside_the_defect_if_it_were_alone,_with_no_background_or_free_carriers,_as_a_point_charge_in_the_film's_calculated_static_permittivity_eV": 0.19, "mean_seconds_for_one_hole_on_16_vCPUs,_with_the_last_two_starting_from_r²SCAN's_orbitals": {"the start in PBEsol": 179, "r²SCAN": 324, "LAK": 354, "HSE06": 1826}, "run_times": ["r²SCAN ground state, with core levels and field gradients, in VASP, 2 runs (156 atoms): 547 to 585 s each on 16 vCPUs (AMD EPYC, Intel Xeon).", "single points with a core hole in r²SCAN, then LAK, then HSE06, in VASP, 2 runs (156 atoms): 2,623 to 2,748 s each on 16 vCPUs (Intel Xeon).", "LAK ground state, with core levels and field gradients, in VASP (156 atoms): 656 s on 16 vCPUs (Intel Xeon).", "HSE06 ground state, with core levels and field gradients, in VASP (156 atoms): 2,193 s on 16 vCPUs (Intel Xeon)."]}